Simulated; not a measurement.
{"formula": "Ag2FeSnS4", "space_group": "I-42m", "property": "infrared spectrum", "method": {"name": "r²SCAN, from the harmonic vibrations at Γ and the Born charges, with those charges from Berry phases, and with the electronic permittivity in PBEsol+U (U = 3.5 eV on Fe)", "program": "dft", "known_error": "In our tests of r²SCAN on 200 measured infrared and Raman lines of 41 crystals, half of the frequencies were within 1.6% and nine in ten within 7%, soft ones worst, but no intensity was compared with a measurement; none of those tests was on a magnet."}, "notes": ["By symmetry, the optical modes are 2A1 + 2B1, seen in Raman spectra alone; 4B2 + 6E, seen in both Raman and infrared spectra; and A2, seen in neither.", "Only a few kinds of bond are examined in naming a mode's motion, so it may also stretch others.", "The magnetic order has less symmetry than the atoms, and the modes are averaged over its domains, so any splitting that it causes is left out.", "The lines are at their harmonic, transverse frequencies. Stability away from Γ wasn't calculated. Intensities are areas, averaged over directions and for a mole of the formula as it's written. A relative one has the largest as 100, and is null where symmetry forbids the line. Brackets give the direction of the field that is absorbed. Only the main shares of the kinetic energy are given.", "The values leave out spin–orbit coupling.", "The remaining notes are on the crystal's structure and ground state.", "r²SCAN can choose the wrong magnetic order, or give one to a crystal that really has none."], "caution": "Some of these results are doubtful; see the notes after them.", "structure": {"cell": {"a": 5.542, "c": 11.906}, "sites": [["Ag", "4d", 0, 0.5, 0.25], ["Fe", "2a", 0, 0, 0], ["Sn", "2b", 0, 0, 0.5], ["S", "8i", 0.2407, 0.2407, 0.1139]], "relaxed_in": "r²SCAN", "starting_structure": "a calculated one from the Materials Project"}, "values": {"infrared_active_lines": 10, "strongest_line_cm-1": 315, "its_intensity_km_per_mol": 639, "total_intensity_km_per_mol": 1472, "highest_polar_longitudinal_frequency_cm-1": 334, "lines": [{"frequency_cm-1": 53, "symmetry": "E (⊥ c)", "relative_intensity": 0, "raman_active": true, "kinetic_energy": "Ag 49%, Sn 26%"}, {"frequency_cm-1": 56, "symmetry": "B1", "relative_intensity": null, "raman_active": true, "kinetic_energy": "Ag 91%"}, {"frequency_cm-1": 56, "symmetry": "E (⊥ c)", "relative_intensity": 0, "raman_active": true, "kinetic_energy": "Ag 88%"}, {"frequency_cm-1": 85, "symmetry": "B2 (∥ c)", "relative_intensity": 0, "raman_active": true, "kinetic_energy": "Sn 46%, Fe 32%, S 20%"}, {"frequency_cm-1": 135, "symmetry": "B2 (∥ c)", "relative_intensity": 3, "raman_active": true, "kinetic_energy": "Ag 55%, Fe 21%, S 15%"}, {"frequency_cm-1": 159, "symmetry": "E (⊥ c)", "relative_intensity": 3, "raman_active": true, "kinetic_energy": "Fe 41%, Sn 27%, S 21%"}, {"frequency_cm-1": 199, "symmetry": "E (⊥ c)", "relative_intensity": 42, "raman_active": true, "kinetic_energy": "S 85%"}, {"frequency_cm-1": 232, "symmetry": "A2", "relative_intensity": null, "raman_active": false, "kinetic_energy": "S 100%"}, {"frequency_cm-1": 269, "symmetry": "B1", "relative_intensity": null, "raman_active": true, "kinetic_energy": "S 91%"}, {"frequency_cm-1": 275, "symmetry": "A1", "relative_intensity": null, "raman_active": true, "kinetic_energy": "S 100%", "motion": "stretches Fe–S"}, {"frequency_cm-1": 284, "symmetry": "E (⊥ c)", "relative_intensity": 17, "raman_active": true, "kinetic_energy": "S 71%, Fe 27%", "motion": "stretches Fe–S"}, {"frequency_cm-1": 299, "symmetry": "A1", "relative_intensity": null, "raman_active": true, "kinetic_energy": "S 100%", "motion": "stretches Sn–S"}, {"frequency_cm-1": 301, "symmetry": "B2 (∥ c)", "relative_intensity": 25, "raman_active": true, "kinetic_energy": "S 64%, Fe 35%", "motion": "stretches Fe–S"}, {"frequency_cm-1": 315, "symmetry": "E (⊥ c)", "relative_intensity": 100, "raman_active": true, "kinetic_energy": "S 79%, Sn 19%", "motion": "stretches Sn–S"}, {"frequency_cm-1": 318, "symmetry": "B2 (∥ c)", "relative_intensity": 39, "raman_active": true, "kinetic_energy": "S 77%, Sn 22%", "motion": "stretches Sn–S"}]}, "ground_state": {"method": "r²SCAN", "program": "dft", "energy_above_hull_meV_per_atom": 26, "magnetic_order": "antiferromagnetic"}, "notes_on_the_results": {"notes": ["HSE06 gave no electronic permittivity. The response to a field didn't converge with the k-points of our usual mesh, and no finer one was run. So PBEsol stood in for HSE06, with a U of 3.5 eV on Fe. In our tests PBEsol+U's value was 8 to 34% above HSE06's in seven magnets, and 81% in one with a narrow gap, so it doesn't compare well with another crystal's in HSE06.", "The Born charges, as means over directions and each element's atoms, are 1.05 for Ag, 1.50 for Fe, 2.98 for Sn and −1.64 for S. A line's dipole needn't follow from the mean Born charges, since their principal values run from −2.29 to −1.14 for S.", "The remaining notes are on the crystal's structure and ground state.", "Without a U, the gap in r²SCAN of a compound with moments on an open d shell can be several times too narrow."]}, "run_times": {"this_property": ["r²SCAN finite-difference Γ-point phonons with their ground state (16 atoms, 120 k-points, spin-polarised): 48 min on 16 vCPUs (AMD EPYC).", "r²SCAN single point with Berry-phase polarisation, 25 runs (16 atoms, 7×7×7 k-mesh, spin-polarised): 4.6 to 16 min each on 16 vCPUs, summing to 4.1 h.", "HSE06 single point (16 atoms, 24 k-points, spin-polarised): 65 s on 16 vCPUs (AMD EPYC).", "HSE06 DFPT permittivity and Born charges with their ground state (16 atoms, 24 k-points, spin-polarised): 69 min on 32 vCPUs (AMD EPYC).", "PBEsol+U single point, 4 runs (16 atoms, spin-polarised): from 16 s (25 k-points, light settings) to 20 s (30 k-points) on 4 vCPUs (AMD EPYC), summing to 73 s.", "PBEsol+U single point (16 atoms, 120 k-points, spin-polarised): 17 s on 16 vCPUs (AMD EPYC).", "PBEsol+U search for the lowest filling of the orbitals, 2 runs (16 atoms, 15 k-points, spin-polarised, light settings): 11 to 12 s each on 4 vCPUs (AMD EPYC).", "PBEsol+U single point with band energies, 2 runs (16 atoms, 120 k-points, spin-polarised): 17 s (bands at 5 k-points) and 45 s (bands at 109 k-points) on 16 vCPUs (AMD EPYC).", "PBEsol+U DFPT permittivity and Born charges with their ground state (16 atoms, 120 k-points, 672-point k-mesh for the field's response in a reduced basis, spin-polarised): 19 min on 32 vCPUs (Intel Xeon).", "Together these used 126 vCPU-hours."]}}